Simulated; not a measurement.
{"formula": "NiPd2Pt", "space_group": "C2/m", "property": "optical response and colour of a metal", "method": {"name": "r²SCAN", "program": "dft", "known_error": "In our tests on 21 metals, its reflectance near 633 nm missed the measured one by 4 percentage points in the median, but by 19 to 28 in copper, TiN and AuAl₂, and in an earlier test by 38 in VN."}, "notes": ["The spectrum is that of independent particles, without local fields or spin–orbit coupling. The free electrons' damping isn't calculated, but taken as 0.1 eV. The transitions between bands are smeared by 0.1 eV, and their lifetimes, which would smooth peaks and dips, are left out.", "A reflectance is a flat surface's at normal incidence, and the colour is that of its mirror reflection in daylight. They and ε are means over polarisations. The film is free-standing and has that mean ε, and the sunlight is AM1.5G. The sphere is far smaller than the wavelength, and a value for a range is a mean over photon energy.", "These are the figures of the magnetic order that is given, and can change much with that order. The plasma energy and colour can be far off if the moments are false.", "The lowest plasmon is taken as the first energy at which ε₁ rises through zero with an ε₂ under 2, or under 5 if that zero is sharp. The strongest peak of energy loss can lie far higher. Over 8 eV ε₁ often grazes zero, so the plasmon can be many eV wide, and another zero could have counted. Its energy hasn't been tested against measurement.", "The remaining notes are on the crystal's structure and ground state.", "r²SCAN can give a metal moments that are too large, or that the real one lacks, and can choose the wrong order."], "caution": "The crystal's structure or ground state is in some doubt; see the notes after the results.", "structure": {"cell": {"a": 9.044, "b": 2.743, "c": 4.664, "beta": 101.78}, "sites": [["Ni", "2a", 0, 0, 0], ["Pd", "4i", 0.2583, 0, 0.7576], ["Pt", "2d", 0, 0.5, 0.5]], "relaxed_in": "r²SCAN", "starting_structure": "a calculated one from the Alexandria database"}, "values": {"unscreened_plasma_energy_of_free_electrons_eV": 5.57, "least_unscreened_plasma_energy_over_polarisations_eV": 4.7, "polarisation_of_plasmon_and_onset": "in the direction in which the crystal conducts best", "lowest_plasmon_eV": 23.32, "interband_onset_eV": null, "reflectance_percent": {"450 nm": 64, "550 nm": 69, "633 nm": 71, "650 nm": 72}, "permittivity_at_633_nm": {"ε1": -16, "ε2": 23}, "interband_ε2": {"0.5 eV": 110, "0.75 eV": 91, "1 eV": 54, "1.25 eV": 40, "1.5 eV": 32, "2 eV": 22, "3 eV": 12, "5 eV": 4.8}, "plasmonic_quality_−ε1/ε2_at_633_nm": 0.71, "colour_CIELAB": {"L*": 87, "a*": 0, "b*": 5, "C*": 5}, "sunlight_absorbed_by_an_opaque_piece_percent": 27, "daylight_through_a_10_nm_film_percent": 20, "width_of_hyperbolic_range_eV": 0.0, "absorption_of_a_small_sphere_in_water_um2_per_um3": {"400 to 700 nm": 14, "700 to 1350 nm": 3.0}, "mean_interband_ε2_from_800_to_2500_nm": 63}, "ground_state": {"method": "r²SCAN", "program": "dft", "energy_above_hull_meV_per_atom": 47, "magnetic_order": "ferromagnetic"}, "notes_on_the_results": {"notes": ["The free electrons' plasma energy is 5.57 eV (6.5 along b, 5.3 perpendicular to the ab plane and 4.7 along a). The plasmon is given for light polarised in the direction in which the crystal conducts best. That polarisation's ε₁ first rises through zero at 7.73 eV, but with an ε₂ of 2.7 that is too damped to count as a plasmon. With such a loss a zero counts only if its width is under a fifth of its energy, and this one's width is 6.88 eV. The lowest zero that is sharp, or has little loss, is the plasmon at 23.32 eV.", "For light polarised in the direction in which the crystal conducts best, the ε₂ of the transitions between bands is already over 1 at 0.3 eV, the lowest energy that is looked at, so no onset is given. A clear window, in which it stays under 1 just above the plasmon, is looked for only where the plasmon lies under 5 eV.", "At 633 nm, depending on the polarisation, the reflectance runs from 69 to 74%, a contrast of 4 points by the unrounded values.", "The absorption of a small sphere of it in water has no strong, clear peak between 0.5 and 5 eV, but rises to 107 μm² per μm³ by 5 eV. The sphere's plasmon needs ε₁ near −3.5 and a small ε₂.", "From 7.63 eV to 7.73 eV, ε₁ is negative for one polarisation and positive for another. But to count as hyperbolic it has to be larger in size than ε₂ in both, and no such range is 0.05 eV wide. Within that stretch it comes nearest at 7.68 eV, where ε is −0.04 + 2.7i along b and 0.05 + 2.6i at 29° from a.", "The remaining notes are on the crystal's structure and ground state.", "The crystal lies 47 meV per atom above another structure of this formula, one built by analogy with a form of CoPd₂Pt, in space group P4mm."]}, "run_times": {"this_property": ["r²SCAN single point with independent-particle optics (4 atoms, 3,888 k-points, 1,944-point k-mesh for the optics, 78 bands, k·p interpolation between the k-points, spin-polarised): 2.4 min on 16 vCPUs (Intel Xeon)."]}}